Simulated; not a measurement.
{"formula": "MnO2", "space_group": "R-3m", "property": "refractive index and optical absorption", "method": {"name": "r²SCAN+U+rVV10 by independent particles, moved to HSE06's gap, without excitons, local fields, phonons or spin–orbit coupling", "program": "dft", "known_error": "We have no test on magnets, and in our tests on 54 other crystals with direct gaps over 1.2 eV, it missed the refractive index measured below the gap by 3% on average."}, "notes": ["In a magnet one shift for all transitions is crude, and those within an ion's own shell, which colour many such crystals, are missing. Local fields would lower the index and the absorption most for light polarised perpendicular to its layers. In our tests on four layered semiconductors, that index less the one within the layers was 0.2 to 0.6 too high, so a large birefringence may be half the real one, and a small one many times too small or of the wrong sign.", "The onsets share the error of HSE06's gap. In our tests on 44 magnetic insulators of 3d metals, HSE06 missed the measured gap, mostly an edge of absorption, by 0.7 eV on average, and was usually too wide.", "Coordinates of k are in the reciprocal axes of the conventional cell.", "The remaining notes are on the crystal's structure and ground state.", "In our tests on oxides, the gap in r²SCAN with a U missed measured ones by 0.5 eV on average, and was about as often too wide as too narrow.", "r²SCAN+U+rVV10 can choose the wrong magnetic order, or give one to a crystal that really has none."], "caution": "The crystal's structure or ground state is in some doubt; see the notes after the results.", "structure": {"cell": {"a": 2.864, "c": 26.455}, "sites": [["Mn", "3a", 0, 0, 0], ["Mn", "3b", 0, 0, 0.5], ["O", "6c", 0, 0, 0.1309], ["O", "6c", 0, 0, 0.2976]], "relaxed_in": "r²SCAN+U+rVV10 (U = 1.7 eV on Mn)", "starting_structure": "a calculated one from the Alexandria database"}, "values": {"refractive_index_at_long_wavelengths": 2.49, "electronic_permittivity": 6.18, "refractive_index_at_589_nm": 2.64, "refractive_index_at_589_nm_by_polarisation": {"across c": 2.82, "along c": 2.23}, "birefringence_at_long_wavelengths": 0.51, "birefringence_at_589_nm": 0.584, "abbe_number": 13, "onset_of_direct_absorption_at_1_per_μm_eV": 3.47, "onset_above_band_gap_eV": 0.17, "onset_of_direct_absorption_at_10_per_μm_eV": 3.8, "direct_absorption_at_589_nm_per_μm": 0, "efficiency_of_an_ideal_solar_cell_0.5_μm_thick_by_direct_absorption_percent": 1.3}, "measured": ["Measured on MnO2 (phase not stated): refractive index 2.25 (at 589 nm).", "Measured on MnO2 (phase not stated): refractive index 2.4.", "Measured on MnO2 (pyrolusite, P42/mnm): refractive index 2.4 (at 589 nm)."], "ground_state": {"method": "r²SCAN+U+rVV10", "program": "dft", "energy_above_hull_meV_per_atom": 72, "magnetic_order": "ferromagnetic"}, "notes_on_the_results": {"notes": ["Every transition is moved up by 1.16 eV, which makes the least direct gap 3.46 eV, as in HSE06. The band gap in HSE06 is 3.30 eV, and without phonons nothing is absorbed between the two.", "The transition across r²SCAN+U+rVV10's least direct gap, at a point near k = (0, 0.26, 0.16), is weak: its Kane energy 2|p|²/m is 0.31 eV, as a mean over polarisations (0.02 across c and 0.89 along c). The first transition at that point whose mean Kane energy is 1 eV or more lies 0.58 eV higher.", "Some polarisation reaches 1 per μm at 3.46 eV, and at 3.59 eV all of them do, a spread of 0.13 eV. By axis, it is first reached at 3.59 eV across c and 3.46 eV along c.", "Up to 10 eV, the mean ε₂, smoothed by 0.1 eV, has peaks of 11 at 4.6 eV, 12 at 5.3 eV, 10 at 6.4 eV and 6.2 at 7.5 eV.", "The remaining notes are on the crystal's structure and ground state.", "The crystal lies 72 meV per atom above another structure of this formula, a measured one (COD 1514234) in space group P4_2/mnm.", "The gap depends on the magnetic order: on the k-points of the final runs in r²SCAN+U+rVV10, an order with opposed spins at +1.6 meV per Mn has a gap about 0.3 eV wider than the given order's."]}, "run_times": {"this_property": ["HSE06 single point with band energies (6 atoms, 98 k-points, bands at 3 k-points, spin-polarised): 16 s on 16 vCPUs (Intel Xeon).", "r²SCAN+U+rVV10 single point with independent-particle optics (6 atoms, 722 k-points, 361-point k-mesh for the optics, 56 bands, k·p interpolation between the k-points, spin-polarised): 50 s on 4 vCPUs (Intel Xeon).", "r²SCAN+U+rVV10 single point with independent-particle optics (6 atoms, 722 k-points, 1 k-point for the optics, 19 empty bands, spin-polarised): 49 s on 4 vCPUs (Intel Xeon).", "Together these used 11 vCPU-minutes."]}}